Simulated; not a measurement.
{"molecule": "ScCl2(NiPr2)", "what": "The cross section and rate for the ionisation of dichloro(diisopropylamido)scandium by electrons, with its polarisability, in the gas", "formula": "C6H14Cl2NSc", "ligands": {"NiPr2": "diisopropylamido"}, "about": "Each species is calculated as one molecule in vacuum, in its lowest form found. Molecules are chosen to fill series, and some have never been made.", "note": "ScCl2(NiPr2) has 2 further Sc–C contacts at a bonding distance (2.78, 2.79 Å).", "series": ["The ions of MCl2(NiPr2), in the gas", "The ions of ScCl2X, in the gas"], "method": {"structure": "The lowest form found of the neutral, a singlet, from starts that the learned potential OrbMol-v2 proposed. It was relaxed in ωB97X-D3(BJ), in PySCF.", "cross_section": "The binary-encounter-Bethe (BEB) model of Kim and Rudd (Phys. Rev. A 50, 3954), a formula with no fitted constant, on the binding and kinetic energies of Hartree–Fock orbitals from PySCF 2.15.1. Those are in def2-TZVP. The level with the largest share (99%) of the orbital that ωB97X-D3(BJ)'s ion lacks is moved to ωB97M-V's vertical ionisation energy, as is any that lies above that, and the others keep Hartree–Fock's energies, which are often too deep. The rates depend strongly on those levels, so they're rougher than the peak. It's the total over all the ions that a collision gives, but leaves out excitation followed by autoionisation. Orbitals of like energies are listed together. Atoms beyond Ne have that basis uncontracted, and SBKJC core potentials, after Huo and Kim (Chem. Phys. Lett. 319, 576). Ionisation from those cores is left out.", "on_G₀W₀'s_levels": "The same sum, on ωB97X-D3(BJ)'s orbitals in that basis, with their binding energies from PySCF's G₀W₀ (density-fitted, by analytic continuation), and with no level moved. Each estimates a band of the photoelectron spectrum, without spin–orbit coupling, though beyond about 20 eV a real band often breaks up into satellites. Levels that DFT puts deeper than 40 eV only keep DFT's energies, and are marked so. A level's make-up is Löwdin's, in the free atoms' orbitals.", "dipole_and_polarisability": "ωB97M-V without its VV10 term, in PySCF, with all electrons in x2c-TZVPPall and diffuse functions. The polarisability is the electronic part alone, from the dipole in small static fields."}, "checks_against_measurements": ["On 1 measured peak cross section of a transition metal's compound, BEB on Hartree–Fock's levels is off by 0.30 Å² (2.0%), but that is too few to judge. BEB on G₀W₀'s levels is off by 9.7%.", "The rates, and the cross sections away from the peak, aren't checked.", "On 23 measured first photoelectron bands of transition metals' compounds (mostly closed shells), G₀W₀ is off by a mean of 0.25 eV (2.6%) and at most 0.7 eV, which passes the limit of 5% that was set beforehand. Their deeper levels aren't checked.", "On 16 measured polarisabilities (of hydrides, halides, three metallocenes and OsO4), ωB97M-V is off by a mean of 0.31 Å³ (3.6%), which passes the limit of 6% that was set beforehand, as do its trends. It had no case like this one, so this counts as unchecked."], "vertical_ionisation_energy_eV": {"ωB97M-V": 8.23, "PBE0-D3(BJ)": 8.05, "r²SCAN-D4": 7.95, "B2GP-PLYP-D3(BJ)": 8.26}, "Hartree–Fock_orbitals_[binding_eV,kinetic_eV,electrons]": [[9.5, 41.7, 2, "moved to the ionisation energy"], [11.8, 41.2, 2], [12.0, 22.7, 6], [12.2, 26.3, 2], [12.7, 26.8, 2], [13.2, 38.5, 2], [13.3, 25.0, 2], [13.6, 31.8, 2], [14.1, 30.7, 4], [14.4, 33.3, 2], [15.4, 27.8, 6], [16.0, 27.8, 2], [16.7, 29.7, 2], [17.4, 27.0, 4], [18.6, 26.6, 2], [20.7, 35.8, 2], [22.6, 36.3, 2], [26.0, 35.0, 4], [26.9, 40.9, 2], [28.2, 15.5, 4], [29.6, 35.9, 2], [32.8, 44.2, 2], [45.2, 56.7, 6], [72.8, 32.5, 2], [306.2, 435.9, 12], [422.3, 601.8, 2]], "BEB_cross_section_Å²": {"10 eV": 0.317, "12 eV": 0.689, "15 eV": 3.16, "20 eV": 9.04, "30 eV": 17.6, "50 eV": 24.9, "70 eV": 26.5, "100 eV": 25.9, "200 eV": 20.5, "500 eV": 12.0, "1000 eV": 7.29}, "its_peak": {"eV": 75, "Å²": 26.6}, "BEB_rate_coefficient_for_Maxwellian_electrons_m³_per_s": {"kT = 2 eV": {"value": 6e-16, "with_the_methods'_highest_and_lowest_ionisation_energies": [5.9e-16, 6.6e-16]}, "kT = 3 eV": {"value": 4.8e-15, "with_the_methods'_highest_and_lowest_ionisation_energies": [4.7e-15, 5e-15]}, "kT = 5 eV": {"value": 3.2e-14, "with_the_methods'_highest_and_lowest_ionisation_energies": [3.2e-14, 3.3e-14]}, "kT = 10 eV": {"value": 1.8e-13, "with_the_methods'_highest_and_lowest_ionisation_energies": [1.8e-13, 1.8e-13]}}, "on_G₀W₀'s_levels": {"G₀W₀_levels_[binding_eV,kinetic_eV,electrons,make-up]": [[8.6, 43.3, 2, "63% N 2p"], [10.7, 42.5, 2, "33% N 2p, 29% Cl 3p"], [11.1, 23.3, 6, "91% Cl 3p"], [11.3, 28.4, 2, "66% Cl 3p"], [11.7, 28.4, 2, "87% Cl 3p"], [12.2, 26.0, 2, "83% Cl 3p"], [12.4, 39.0, 2, "66% C 2p"], [12.8, 32.6, 2, "59% C 2p, 33% H 1s"], [13.3, 31.4, 4, "53% C 2p, 36% H 1s"], [13.4, 34.1, 2, "59% C 2p, 28% H 1s"], [14.5, 28.5, 6, "62% C 2p, 33% H 1s"], [15.0, 29.1, 2, "56% C 2p, 34% H 1s"], [15.5, 30.1, 2, "61% C 2p, 22% H 1s"], [16.2, 27.6, 4, "64% C 2p, 24% H 1s"], [17.1, 27.1, 2, "60% C 2p, 20% H 1s"], [18.6, 36.1, 2, "40% C 2p, 27% H 1s"], [20.3, 37.5, 2, "32% C 2s, 28% H 1s"], [23.0, 36.1, 4, "47% C 2s, 32% H 1s"], [23.4, 15.7, 4, "90% Cl 3s"], [23.5, 41.5, 2, "37% C 2s, 24% H 1s"], [25.7, 36.8, 2, "59% C 2s, 20% H 1s"], [27.8, 44.6, 2, "38% C 2s, 31% N 2s"], [39.2, 56.1, 6, "98% Sc 3p"], [62.4, 32.2, 2, "98% Sc 3s", "DFT's"], [280.3, 435.5, 12, "99% C 1s", "DFT's"], [391.5, 601.3, 2, "100% N 1s", "DFT's"]], "BEB_cross_section_Å²": {"10 eV": 0.228, "12 eV": 1.08, "15 eV": 4.5, "20 eV": 11.4, "30 eV": 21.0, "50 eV": 28.7, "70 eV": 30.1, "100 eV": 29.1, "200 eV": 22.9, "500 eV": 13.3, "1000 eV": 8.02}, "its_peak": {"eV": 72, "Å²": 30.1}, "BEB_rate_coefficient_for_Maxwellian_electrons_m³_per_s": {"kT = 2 eV": 7.4e-16, "kT = 3 eV": 6.1e-15, "kT = 5 eV": 4.1e-14, "kT = 10 eV": 2.1e-13}, "agreement": "Its first level, at 8.56 eV, is 4% above ωB97M-V's vertical ionisation energy. Its peak is 13% above that on Hartree–Fock's levels, and its rate at kT = 3 eV is 29% above theirs."}, "in_ωB97M-V": {"dipole_moment_D": 4.53, "mean_polarisability_Å³": 21.4}, "atoms_in_ωB97X-D3(BJ)_Å": "Sc 0.000 0.000 0.000; Cl 0.359 1.899 1.289; Cl 0.207 -0.103 -2.312; C 1.846 -1.885 0.911; C 0.528 -2.544 1.342; C 0.371 -3.936 0.729; N -0.509 -1.621 0.928; C -1.917 -1.851 1.186; C -2.643 -0.663 0.540; C -2.242 -1.963 2.676; H 1.884 -1.774 -0.192; H 2.730 -2.477 1.185; H 1.976 -0.898 1.400; H 0.545 -2.643 2.446; H -0.572 -4.405 1.050; H 1.196 -4.599 1.036; H 0.362 -3.868 -0.371; H -2.261 -2.773 0.678; H -2.346 0.288 1.028; H -3.736 -0.722 0.641; H -2.440 -0.615 -0.549; H -1.920 -1.051 3.205; H -1.726 -2.822 3.131; H -3.324 -2.101 2.836", "run_times": ["ωB97X-D3(BJ) relaxations of a neutral species, with its vibrations, and its single points in four functionals and with spin–orbit coupling, and its ions at that structure, its Hartree–Fock orbitals and its dipole in small fields, in PySCF (24 atoms): 1,443 s on 16 vCPUs (AMD EPYC).", "ωB97X-D3(BJ) single points of a neutral and its cation, with the neutral's Hartree–Fock orbitals and G0W0 levels, in PySCF (24 atoms): 289 s on 16 vCPUs (Intel Xeon)."]}